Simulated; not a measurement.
{"formula": "WSeS", "space_group": "P-6m2", "property": "point defect", "of": {"defect": "N on S's site"}, "method": {"name": "r²SCAN+rVV10 supercell at one k-point, searched from several starting structures in PBEsol, corrected for its size, and set against HSE06's band edges", "program": "VASP 6.6.1, with our DFT code for the band edges and the permittivity, and pydefect 0.10.1 for the correction", "known_error": "Twenty-four acceptors' levels were 0.26 eV from measured ones on average, and mostly too deep; formation energies were 0.5 eV off for Schottky and Frenkel pairs, nearly all in halides, and a like calculation of neutral oxygen vacancies was 0.8 eV off."}, "notes": ["Charges from +1 to −1 were calculated, in a supercell of 54 atoms whose images lie 9.7 Å apart. There, at one mean-value k-point, away from Γ, VASP relaxed seven defect structures with PBEsol, and then, with r²SCAN+rVV10, the best at each charge that the defect held. A relaxation stops, often at its first step in the second functional, once it is predicted to gain under 4 meV more in the first or 8 meV in the second, and that gain is counted. One that runs out of steps may have up to 50 meV left. The size correction (after Kumagai and Oba) uses a static permittivity of 6.0 to 14.1 by axis.", "N₂ is taken as no richer than at 1000 K and 1 bar, and all else is at 0 K.", "Only the nearest neighbours are listed, so longer bonds may be left out.", "The remaining notes are on the crystal's structure and ground state.", "With spin–orbit coupling a gap in r²SCAN+rVV10 is usually too narrow, so it needn't be nearer the real one than the gap without."], "caution": "Some of these results are doubtful; see the notes after them.", "values": {"host_band_gap_eV": 1.18, "stable_charges": [0, -1], "further_charges_may_be_stable": true, "transition_levels": [{"charges": "0/-1", "above_valence_band_eV": null, "below_conduction_band_eV": null}], "formation_energy_with_fermi_level_at_valence_band_top_eV": {"0": null, "-1": 1.74}, "formation_energy_with_fermi_level_in_mid_gap_eV": 1.16, "growth_for_these_energies": {"favours_the_defect": "most", "chemical_potentials_from_elements_at_0_K_eV": {"N": -1.03, "S": -1.36}, "in_equilibrium_with": ["the phases into which the crystal would decompose, in its place", "N₂ gas at 1000 K and 1 bar", "solid WS₂ from the Materials Project", "solid WN from OQMD"]}}, "structure": {"cell": {"a": 3.232, "c": 12.826}, "sites": [["W", "1a", 0, 0, 0], ["W", "1d", "1/3", "2/3", 0.5], ["Se", "2g", 0, 0, 0.3682], ["S", "2h", "1/3", "2/3", 0.1203]], "relaxed_in": "r²SCAN+rVV10", "starting_structure": "a calculated one from the Alexandria database"}, "ground_state": {"method": "r²SCAN+rVV10", "program": "our DFT code", "energy_above_hull_meV_per_atom": 13, "magnetic_order": "none"}, "notes_on_the_results": {"notes": ["Aligned by the mean electrostatic potential, HSE06's valence-band top lies 0.21 eV below r²SCAN+rVV10's, and its conduction-band bottom 0.10 eV above r²SCAN+rVV10's, whose gap is 0.87 eV with the supercell's settings. These values leave out spin–orbit coupling, which narrows the ground state's gap by 0.11 eV. Unless it is said below, a deep level stays put while those edges move, so its depth changes by that edge's shift.", "The level (0/−1) isn't settled: at a charge of 0, the search for a trapped hole found only one that has at most a quarter of its orbital on any one atom, and whose depth this method can't give. It isn't known whether the defect can turn positive.", "At a charge of −1, it has 3 W at 2.05 Å, where S had 3 W at 2.42 Å, and lies 0.5 Å off the site.", "These energies put the crystal 13 meV per atom above its competing phases of other formulas, which is within the functional's error, so it is taken as level with them, which narrows the chemical potentials' range or fixes them.", "These further numbers aren't settled. At a charge of 0 the search for a trapped hole found one that is bound by 0.43 eV, but only 12% of it lies on its leading atom. The distortion that traps the hole costs 0.06 eV, so that its light would peak at 0.69 eV.", "These numbers aren't settled, and are only for information. With the Fermi level at the valence-band top, the formation energy came out at 1.65 eV or less at a charge of 0. A bound isn't a run's energy, but that of the next charge with a weakly bound carrier added.", "The remaining notes are on the crystal's structure and ground state.", "The crystal's relaxation began in space group P3m1 with 6 atoms in the primitive cell, and ended within 0.03 Å of the higher symmetry of space group P-6m2.", "At its size, the gap in r²SCAN+rVV10 is typically 20 to 40% too narrow, by our tests, and can be under half the real one."]}, "run_times": {"this_property": ["Our DFT code, r²SCAN single point, 2 runs (6 atoms): 5 s (98 k-points) and 6 s (432 k-points) on 4 vCPUs (AMD EPYC).", "Our DFT code, r²SCAN single point with band energies, 3 runs (6 atoms): from 6 s (243 k-points, bands at 4 k-points) to 14 s (300 k-points, bands at 124 k-points) on 4 vCPUs (AMD EPYC), summing to 28 s.", "Our DFT code, HSE06 single point with band energies (6 atoms, 243 k-points, bands at 1 k-point): 45 s on 16 vCPUs (AMD EPYC).", "Our DFT code, HSE06 single point (6 atoms, 243 k-points): 25 s on 16 vCPUs (AMD EPYC).", "Our DFT code, r²SCAN DFPT Γ-point phonons, permittivity and Born charges with their ground state (6 atoms, 300 k-points, further k-points of its own for the field's response): 20 s on 16 vCPUs (AMD EPYC).", "pydefect, finite-size charge corrections, 10 runs: 2 to 5 s each on 4 vCPUs (Intel Xeon), summing to 29 s.", "Its runs, timed or not, include those on the perfect crystal, and any on an element, but not those behind its hull of competing phases."]}}